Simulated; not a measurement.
{"step": "MoCl2* + H* → MoCl* + HCl*", "face": "Mo(321)", "about": "Part of a network of reactions for the thermal atomic layer deposition of Mo on itself. The slab was cut from the crystal at rev-vdW-DF2's lattice (a = 3.149 Å), and is 8.2 Å thick, with its lowest 45% of atoms held. It has narrow (110) terraces, between close-packed steps. In rev-vdW-DF2's tests of this slab with Cl, CO and an adatom, a finer k-mesh than the energies' moved an energy of adsorption by up to 0.02 eV (0.9%), a wider cell (where the site was the same) by 0.010 eV (0.5%), and more held layers by 0.007 eV (0.4%), where the percentages are of those energies' mean size.", "method": "Plane-wave PAW DFT in our DFT code. rev-vdW-DF2 made the structures and vibrations, from starts that learned potentials proposed, and r²SCAN+rVV10, optB88-vdW and RPBE are single points on those structures. optB88-vdW is close kin to rev-vdW-DF2, so their agreement shows little, and RPBE has no dispersion, so it binds large fragments too weakly. A star marks what is adsorbed. Each fragment is alone in its cell on a clean face, where a film that grows is crowded and rough. Energies are electronic, with no zero-point energy unless they say so. The slab is Mo66, with its lowest 30 atoms held, in a cell of 1.11 nm² by 27.5 Å, with a dipole correction. Its k-mesh is 2×2 shifted for structures and 3×3 for energies, which are extrapolated from a Gaussian smearing of 0.2 eV. Each energy had a search for lower electronic states. rev-vdW-DF2's also tested for a magnet, and the other methods have spin only where it found one. Wavenumbers are with the slab held still, so by the reduced mass the stretch of a bond to one of its atoms is too low, by up to about half where that atom is much the lighter. Reactants and products are each at their lowest found, and apart, from runs that aren't among those timed here. Atoms count as bonded within 1.22 times the sum of their covalent radii plus 0.1 Å, and hollows of different stacking aren't told apart.", "search": "The learned potential PET-MAD began 36 scans and 80 guesses with the bonds half made, and refined the lowest. A second search began from a low pose of MoCl2* that DFT had relaxed. DFT tried 1 of the lowest paths, and a lower one may exist. Moves between sites and conformers are taken to be faster than the step. One calculator jumped between all these structures, which is the likely cause of any warning on its trajectory's energy.", "known_errors": ["Against 15 barriers of small molecules on Ru, Rh, Ir and NiAl, derived from measurements (three are those of functionals that match molecular beams, one of them RPBE), the mean absolute error was 0.41 eV (46% of the mean size) in rev-vdW-DF2, 0.50 (55%) in r²SCAN+rVV10, 0.35 (39%) in optB88-vdW and 0.16 (18%) in RPBE. On average rev-vdW-DF2 put the 7 from the gas 0.56 eV (77%) too low, the 5 splittings on the surface 0.29 eV (31%) too low and the 3 recombinations 0.28 eV (22%) too high. In rev-vdW-DF2, 29 differences between them of over 0.2 eV (0.87 on average) were 58% off, and 86% had the right sign. So rev-vdW-DF2 missed our pass mark (0.2 eV and 25%, with differences under 50% off and 85% right in sign). RPBE met it. Trends between faces are barely tested. No measured case had a halogen, a precursor or a large ligand, or was on Mo or a silicide.", "In all 26 whole reactions that were checked against tabulated enthalpies (of metal halides, carbonyls and RuO₄), all four methods put the way from the gaseous precursor to the film too far uphill, by a mean 1.6 to 1.9 eV a molecule (47% to 57% of the mean size). Their spread doesn't show this error, and how it's shared among the steps is unknown.", "A random 162 steps were searched again on PET-MAD alone, about three times as hard and from another seed. In rev-vdW-DF2 its top was over 0.1 eV lower (about 14% of a typical barrier) in 24, and that much higher in 11. Only 10 of the lower ones were converged saddles that lead to the products, and those were at most 0.5 eV lower.", "As a test of the program alone, VASP made r²SCAN+rVV10 single points on the same structures for 1099 steps of smaller fragments without spin. Its barriers differed from our DFT code's by a mean 0.004 eV (0.6% of their mean size), and by at most 0.03."], "outcome": "On the lowest proposed path DFT couldn't converge this step's saddle, so the barrier is only an estimate, which may be too high or too low. The top is no stationary point: DFT relaxed it with its reacting coordinates held where PET-MAD's path was highest, and with springs on any other bond within the adsorbate that was about to part. ", "reaction_energy_eV": {"rev-vdW-DF2": 2.42, "r²SCAN+rVV10": 2.57, "optB88-vdW": 2.46, "RPBE": 2.31, "range": "0.26 eV, 11% of their mean size (0.15 eV without RPBE)", "signs": "agree"}, "in_rev-vdW-DF2": {"apart": {"MoCl2*": "Mo to 6 Mo; Cl to 2 Mo; Cl to 1 Mo", "H*": "H to 2 Mo", "MoCl*": "Mo to 6 Mo; Cl to 2 Mo", "HCl*": "Cl to 2 Mo"}, "at_the_top": {"bonds_to_the_slab_Å": {"Mo1–Mo(s)": [2.39, 2.61, 2.77, 2.86, 2.97, 2.97], "Cl3–Mo(s)": [2.54, 2.59]}, "own_bonds_Å": {"Mo1–Cl3": 2.6, "Cl2–H4": 1.28}, "bader_charge_e": -0.54, "bader_charges_e": {"Mo1": 0.1, "Cl2": -0.28, "Cl3": -0.63, "H4": 0.27}, "work_function_eV": {"clean": 4.45, "with_it": 4.37}, "d_band_centre_of_the_bonded_atoms_when_clean_eV": -0.2, "largest_move_of_a_slab_atom_Å": 0.1, "wavenumbers_cm-1": "229i 205i 18i 8 22 93 100 131 138 210 246 2924", "structure_Å": "Mo1 0.00 0.00 0.69; Cl2 0.21 0.89 5.01; Cl3 -1.59 -1.42 2.19; H4 -0.10 -0.34 5.22; Mo(s) -0.85 0.13 -1.54; Mo(s) 1.18 -1.76 -1.39; Mo(s) 2.12 0.66 -0.68; Mo(s) 0.13 2.50 -0.68; Mo(s) -2.83 -0.63 0.06; Mo(s) -0.80 -2.58 0.08"}}, "notes": ["In RPBE the top lies below the reactants or the products, so the barrier is only the rise to the higher of those."], "run_times": ["a search for a fragment's poses with the learned potential PET-MAD (69 atoms): 324 s on 16 vCPUs (AMD EPYC).", "a search for a step's saddles with the learned potential PET-MAD, 2 runs (70 atoms): 1,452 to 1,666 s each on 16 vCPUs (AMD EPYC).", "rev-vdW-DF2 search for a saddle and its ends in our DFT code, with the learned potential PET-MAD choosing the steps, 2 runs (70 atoms): 1,124 to 1,853 s each on 16 vCPUs (AMD EPYC, Intel Xeon).", "rev-vdW-DF2 relaxation of a slab in our DFT code (66 atoms): 29 s on 16 vCPUs (AMD EPYC).", "rev-vdW-DF2 single point on a slab in our DFT code, with a search for lower electronic states, 3 runs (66 to 70 atoms): 27 to 468 s each on 16 vCPUs (AMD EPYC, Intel Xeon).", "r²SCAN+rVV10 single point on a slab in our DFT code, with a search for lower electronic states, 2 runs (66 to 70 atoms): 185 to 249 s each on 16 vCPUs (AMD EPYC, Intel Xeon).", "optB88-vdW single point on a slab in our DFT code, with a search for lower electronic states, 2 runs (66 to 70 atoms): 40 to 60 s each on 16 vCPUs (AMD EPYC).", "RPBE single point on a slab in our DFT code, with a search for lower electronic states, 2 runs (66 to 70 atoms): 35 to 90 s each on 16 vCPUs (AMD EPYC, Intel Xeon).", "rev-vdW-DF2 relaxation of a held top in our DFT code, with the learned potential PET-MAD choosing the steps (70 atoms): 209 s on 16 vCPUs (AMD EPYC).", "rev-vdW-DF2 force constants of an adsorbate by finite differences in our DFT code (70 atoms): 560 s on 16 vCPUs (AMD EPYC)."]}